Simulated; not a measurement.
{"formula": "Ag2HgSnTe2S2", "space_group": "Fmm2", "property": "orbital make-up of the electronic states", "method": {"name": "r²SCAN+rVV10, with Löwdin's projections of the states", "program": "our DFT code", "known_error": "In our tests on 61 crystals, our DFT code and VASP agreed within 0.05 eV on a centre and 1 point on a share nine times in ten, but another choice of orbitals often changes a share by 10 to 60% of itself, and typically moves a centre by 0.1 eV, or by 0.3 for an early metal's d and 0.7 for a metal's p."}, "notes": ["Our DFT code projects the states on free atoms' orbitals, made orthogonal by Löwdin's method, and our own script averages over energy, so counts and shares are approximate.", "A shell's centre is the mean energy of the middle 80% of its filled states, over all its element's atoms, and its marks are the means around their 10% and 90% points. Its count includes its share of the bonds, so a formally empty shell has one too.", "Energies are from the Fermi level, and states are counted down to −12 eV, or −17 for Hg 5d, Sn 5s, Sn 5p, Te 5s, Te 5p and S 3p. A shell may have gaps between its marks, so its centre is a mean and needn't be a level. Weight in a distant band can pull a mark far out, and the centre too.", "Densities of states are of both spins, and are converged to about 5%, except beside narrow peaks and in dips. Those at the Fermi level are averaged over about 0.1 eV, so beside a steep edge they take in its tail.", "The rest of the states lies in shells that aren't named, such as most elements' outer s, or in no orbital, as between the atoms. Most metals' empty p shells aren't projected on, so their neighbours' counts and shares take in part of that weight.", "These states are calculated without spin–orbit coupling, which would split Hg 5d, Sn 5p and Te 5p.", "The remaining notes are on the crystal's structure and ground state.", "r²SCAN+rVV10 puts Cu's and Ag's filled d levels too high, so such a compound's gap is typically 0.6 to 1.1 eV too narrow, and can close."], "caution": "Some of these results are doubtful; see the notes after them.", "values": {"filled_shells": {"Ag 4d": {"electrons_per_atom": 9.8, "centre_eV": -3.92, "lower_mark_eV": -5.0, "upper_mark_eV": -2.1}, "Hg 5d": {"electrons_per_atom": 10.0, "centre_eV": -7.23, "lower_mark_eV": -7.6, "upper_mark_eV": -6.3}, "Sn 5s": {"electrons_per_atom": 1.3, "centre_eV": -8.74, "lower_mark_eV": -13.8, "upper_mark_eV": -5.2}, "Sn 5p": {"electrons_per_atom": 2.1, "centre_eV": null, "lower_mark_eV": null, "upper_mark_eV": -2.2}, "Te 5s": {"electrons_per_atom": 1.8, "centre_eV": -11.48, "lower_mark_eV": -12.0, "upper_mark_eV": -6.8}, "Te 5p": {"electrons_per_atom": 4.6, "centre_eV": -2.76, "lower_mark_eV": -5.7, "upper_mark_eV": -0.6}, "S 3p": {"electrons_per_atom": 4.8, "centre_eV": -3.6, "lower_mark_eV": -6.3, "upper_mark_eV": -1.3}}, "states_at_the_fermi_level_per_eV_per_atom": 0.015, "mean_states_per_eV_per_atom_in_ranges_from_the_fermi_level": {"−1.5 to 0 eV": 0.46, "−0.3 to 0 eV": 0.22, "0 to 0.3 eV": 0.006, "0 to 1.5 eV": 0.17}, "shares_at_the_fermi_level_percent": {"Te 5p": 78, "Ag 4d": 13, "S 3p": 4, "Sn 5p": 1, "Hg 5d": 1, "the rest": 3}, "states_at_the_fermi_level_per_eV_per_atom_of_its_element": {"Ag 4d": 0.008, "Hg 5d": 0.001, "Sn 5s": 0.0, "Sn 5p": 0.001, "Te 5s": 0.0, "Te 5p": 0.047, "S 3p": 0.003}}, "structure": {"cell": {"a": 8.416, "b": 8.862, "c": 12.253}, "sites": [["Ag", "8b", 0.25, 0.25, 0], ["Hg", "4a", 0, 0, 0.2178], ["Sn", "4a", 0, 0, 0.7135], ["Te", "8c", 0, 0.2448, 0.8508], ["S", "8d", 0.2366, 0, 0.5963]], "relaxed_in": "r²SCAN+rVV10", "starting_structure": "a calculated one from the Open Quantum Materials Database"}, "ground_state": {"method": "r²SCAN+rVV10", "program": "our DFT code", "energy_above_hull_meV_per_atom": 80, "magnetic_order": "none"}, "notes_on_the_results": {"notes": ["Part of Sn 5p lies far down, among the s bands, which pull its lower mark down to −12.8 eV, and can pull its centre too, which comes out at −5.54 eV, so neither is given as a value.", "Averaged over about 0.1 eV, the curve that gives the ranges' means has 0.066 at its own Fermi level, so the figures at the Fermi level depend much on how the states are smeared and sampled.", "Within 1.5 eV of the Fermi level the density of states, per eV and atom and averaged over about 0.1 eV, is highest (0.87) at −1.45 eV. Within 1.5 eV of the Fermi level it is lowest (0.006) at +0.15 eV."]}, "run_times": {"this_property": ["Our DFT code, r²SCAN+rVV10 single point with density of states (8 atoms, 7×7×7 k-mesh, 12×12×12 k-mesh for the density of states): 52 s on 16 vCPUs (AMD EPYC)."]}}